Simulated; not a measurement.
{"material": "amorphous Ti₆₄Hf₁₄Nb₁₃Si₉ oxide", "family": "optical oxide films and glasses", "design": {"base": "Ti", "second": "Nb", "second_percent": 13, "third": "Si", "third_percent": 9, "fourth": "Hf", "fourth_percent": 14}, "nominal_atomic_percent": {"Hf": 4.57, "Nb": 4.24, "O": 67.37, "Si": 2.94, "Ti": 20.88}, "method": "The learned potential PET-MAD-S 1.6 cooled 6 melts of about 100 atoms (starting temperature 3000 to 3300 K) at 66 to 74 K/ps, with its pressure corrected to DFT's, to 45% of their starting temperature, and then to 300 K in a few ps. r²SCAN+rVV10 then relaxed each glass's atoms and volume at 0 K. Springs kept the hot anions from pairing. So fast a quench leaves more disorder than a real glass has, and the composition may really crystallise or unmix. VASP then calculated the cells in r²SCAN+rVV10 at one k-point, without spin. A cell counts as relaxed if no force is over 0.15 eV/Å. A learned potential proposes how the ions follow a strain or a field, and directions in which it slides are pinned. That can leave one cell's modulus a fifth too high. The moduli are Voigt's averages, an upper bound. Neighbours are counted within 1.32 times the cation's usual distance to its three nearest anions, and their means are over the cations. The mean bond length averages each kind of bond's median. The formation energy is from the elements' crystals and molecules, whose runs had their own cutoff and k-meshes, with no correction. The electrons' responses are plain r²SCAN's. The spectrum is of independent electrons on a finer mesh, with the empty bands raised by HSE06's shift. Tauc's line is fitted where α is 30,000 to 200,000 per cm, and no gap is given where it ends well below the cells' lowest transitions. The index is at 633 nm, from ε∞ in a finite field, with that spectrum's dispersion.", "check_against_measurements": {"summary": "Against measurements on dense films and bulk glasses of oxides and oxynitrides, this method's mean error, and its root-mean-square error in a change, were: density 1% low and 5% (45 cases); Young's modulus 18% low and 21% (29 cases); index 1% high and 3% (34 cases); dielectric constant κ 3% low and 37% (76 cases); Tauc gap 13% low and 23% (31 cases, and 1 with no value). Over amorphous materials of all sorts, they were 1% high and 2% for 50 bond lengths, and 1% high and 13% for 53 coordination numbers. No formation energy or thermal conductivity was compared.", "properties": {"density": {"bar": "met", "least_change_taken_as_resolved": "12%"}, "Young's modulus": {"bar": "missed, with an error in a change of 21% (23% among films), against a bar of 11% and 64% for predicting no change", "least_change_taken_as_resolved": "26%"}, "refractive index": {"bar": "missed, with an error in a change of 4.1% among films, against a bar of 3.5% and 19% for predicting no change", "least_change_taken_as_resolved": "7%"}, "dielectric constant κ": {"bar": "missed, with an error in a change of 37% (45% among films), against a bar of 15% and 90% for predicting no change", "least_change_taken_as_resolved": "57%"}, "Tauc gap": {"bar": "missed, with an error in a change of 23%, against a bar of 9% and 39% for predicting no change", "least_change_taken_as_resolved": "26%"}, "mean bond length": {"bar": "missed, with an error in a change of 2.7% among films, against a bar of 2% and 22% for predicting no change", "least_change_taken_as_resolved": "4%"}, "mean coordination number": {"bar": "missed, with an error in a change of 13% (15% among films), against a bar of 10% and 69% for predicting no change", "least_change_taken_as_resolved": "17%"}}}, "density_g_per_cm3": {"mean": 4.713, "standard_error": 0.043, "cells": 6}, "youngs_modulus_gpa": {"mean": 120.958, "standard_error": 3.732, "cells": 6}, "refractive_index": {"mean": 2.252, "standard_error": 0.012, "cells": 4}, "static_dielectric_constant": {"mean": 22.931, "standard_error": 0.915, "cells": 4}, "tauc_gap_ev": {"mean": 4.15, "standard_error": 0.037, "cells": 4}, "mean_coordination": {"mean": 5.615, "standard_error": 0.032, "cells": 6}, "mean_bond_length_angstrom": {"mean": 1.956, "standard_error": 0.006, "cells": 6}, "formation_energy_ev_per_atom": {"mean": -3.252, "standard_error": 0.006, "cells": 6}, "reuss_lower_bound_on_youngs_modulus_gpa": 112.938, "neighbours": {"Hf": {"O": {"number": 6.519, "median_distance_angstrom": 2.109}}, "Nb": {"O": {"number": 5.885, "median_distance_angstrom": 1.988}}, "O": {"Hf": {"number": 0.437, "median_distance_angstrom": 2.109}, "Nb": {"number": 0.38, "median_distance_angstrom": 1.988}, "Si": {"number": 0.169, "median_distance_angstrom": 1.63}, "Ti": {"number": 1.732, "median_distance_angstrom": 1.942}}, "Si": {"O": {"number": 4.0, "median_distance_angstrom": 1.63}}, "Ti": {"O": {"number": 5.584, "median_distance_angstrom": 1.942}}}, "spectrum": {"note": "Near and below the gap it includes the defect states that so fast a quench leaves.", "photon_energy_ev": [3.2, 3.7, 4.2, 4.7, 5.2, 5.7, 6.2, 6.7, 7.2], "epsilon_2": [0.0, 0.0, 0.052, 1.249, 3.696, 5.613, 5.927, 5.599, 5.243]}, "notes_on_the_results": {"remarks": ["HSE06's highest filled and lowest empty levels at Γ, which may be a defect's, lie 4.20, 4.22, 4.08, 3.90 eV apart in the cells. It puts the six levels on each side of the gap 1.19 eV further apart, on average, than r²SCAN does.", "Tauc's line is fitted to the cells' mean r²SCAN spectrum of independent electrons, raised by that much, where α is 30,000 to 200,000 cm⁻¹. α first reaches 10,000 cm⁻¹ at 4.30 eV and 100,000 cm⁻¹ at 4.70 eV.", "The cells' own indices are 2.231, 2.267, 2.232, 2.276, and those cells' mean density is 4.698 g/cm³."]}, "run_times": ["melt and quench on the learned potential PET-MAD-S 1.6 (with VASP's single points, to correct its pressure), 6 runs (98 to 101 atoms): 6,275 to 7,151 s each on 4 vCPUs (AMD EPYC).", "r²SCAN+rVV10 relaxation in VASP, 6 runs (98 to 101 atoms): 391 to 2,294 s each on 16 vCPUs (AMD EPYC, Intel Xeon).", "r²SCAN response to a field in VASP, 4 runs (98 to 101 atoms): 1,333 to 2,339 s each on 16 vCPUs (AMD EPYC, Intel Xeon).", "r²SCAN+rVV10 force constants in VASP, 4 runs (98 to 101 atoms): 576 to 2,647 s each on 16 vCPUs (AMD EPYC, Intel Xeon).", "r²SCAN+rVV10 elastic constants in VASP, 6 runs (98 to 101 atoms): 1,126 to 2,104 s each on 16 vCPUs (AMD EPYC, Intel Xeon).", "HSE06 levels in VASP, 4 runs (98 to 101 atoms): 230 to 402 s each on 16 vCPUs (AMD EPYC, Intel Xeon).", "r²SCAN optical spectrum in VASP, 4 runs (98 to 101 atoms): 640 to 1,251 s each on 16 vCPUs (AMD EPYC, Intel Xeon)."]}